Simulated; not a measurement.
{"formula": "TiNbPtAl", "space_group": "Pmmm", "property": "plasma frequency and Fermi velocity", "method": {"name": "r²SCAN", "program": "The DFT code and BoltzTraP2 26.3.1", "known_error": "In our tests on 28 metals, its plasma frequencies missed the measured ones by 13% in the median and were mostly too high, most of all in the magnets Fe and FeSn, at 1.7 and 2.6 times the measured."}, "notes": ["BoltzTraP2 interpolated the bands from 504 irreducible k-points. The sums over the Fermi surface are at 300 K, without spin–orbit coupling. The plasma frequency is Drude's, unscreened. All electrons are taken to have one mean free path λ, which isn't calculated. Correlations that make electrons heavier are left out."], "values": {"plasma_frequency_eV": 5.33, "rms_fermi_velocity_1e5_m_per_s": 5.26, "resistivity_times_mean_free_path_1e-16_ohm_m2": 9.54, "lowest_plasma_frequency_eV": 4.43, "highest_plasma_frequency_eV": 6.15, "resistivity_times_mean_free_path_along_best_axis_1e-16_ohm_m2": 7.4, "resistivity_times_mean_free_path_along_worst_axis_1e-16_ohm_m2": 14.3}, "structure": {"cell": {"a": 3.728, "b": 4.073, "c": 4.181}, "sites": [["Ti", "1a", 0, 0, 0], ["Nb", "1f", 0.5, 0.5, 0], ["Pt", "1d", 0.5, 0, 0.5], ["Al", "1g", 0, 0.5, 0.5]], "relaxed_in": "r²SCAN", "starting_structure": "a calculated one from the Alexandria database"}, "ground_state": {"method": "r²SCAN", "program": "dft", "energy_above_hull_meV_per_atom": 95, "magnetic_order": "none"}, "notes_on_the_results": {"notes": ["The plasma frequency is 6.15 eV along b, 5.28 along a and 4.43 along c, with a root mean square of 5.33. On their own k-mesh, these sums have 0.62 states per eV and atom at the Fermi level.", "The resistivity times λ is 7.40 × 10⁻¹⁶ Ω m² along b, 9.14 along a and 14.3 along c, with a harmonic mean of 9.54."]}, "run_times": {"this_property": ["r²SCAN single point with band energies, 3 runs (4 atoms, 672 k-points): from 11 s (bands at 205 k-points) to 15 s (bands at 504 k-points) on 4 vCPUs (AMD EPYC), summing to 39 s.", "BoltzTraP2, band interpolation and Boltzmann transport, 2 runs (4 atoms, 5 bands): 6 s (205 irreducible k-points) and 7 s (504 irreducible k-points) on 4 vCPUs (AMD EPYC).", "Together these used 3.5 vCPU-minutes."]}}